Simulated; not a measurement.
{"reaction": "[TiF₂(H₂O)₄]²⁺ + F⁻ ⇌ [TiF₃(H₂O)₃]⁺ + H₂O", "what": "Binding of F⁻, to give Ti(IV) with 3 × fluoride, at a net charge of +1", "ligand": {"name": "fluoride", "as_a_neutral_molecule": "HF", "SMILES_without_its_movable_protons,_and_with_its_donors_numbered": "[F-:1]"}, "about": "An equilibrium in water at 25 °C and infinite dilution, of the sort that decides what wet etches, cleans and polishes dissolve and keep in solution. A complex here has one central atom, and is given in its lowest form found, with whatever number of bound waters that has. Ions and ligands are crossed to fill series, so many of these species would really precipitate, polymerise or react further, or form too slowly to be seen, and none of that is considered.", "series": ["Binding of F⁻, to give M(IV) with 3 × fluoride, at a net charge of +1", "Binding of L, with a charge of −1, to give Ti(IV) with 3 × L, at a net charge of +1", "Binding of F⁻, to give Ti(IV) with n × fluoride, at a net charge of +4 − n"], "method": {"solvent": "There are two models of the water, both inside a continuum. The fuller one gives each solute 12 explicit outer waters, beyond any that are bound to its centre. The other has no outer waters. The continuum has no hydrogen bonds, and hydrates small or highly charged ions too weakly, so without outer waters a reaction that neutralises charge is often too favourable by many powers of ten.", "structures": "The learned potential OrbMol-v2, with a cheap continuum and corrections from DFT, searched the number of bound waters, the donors, the protons' places, the shape and the conformation. The lowest forms were then relaxed in B3LYP-D4 by PySCF, in C-PCM water with SMD's radii, with def2-SVP on H to F, def2-TZVP on heavier atoms (less the main groups' f functions), and diffuse functions on N, chalcogens and halogens. They were ranked by their free energy in ωB97M-V, the main method, less 8 kJ/mol for each bound water, which is our estimate of its gain from outer waters. The lowest was given outer waters, as were any close second and any likely form with one or two more bound waters, which may last only among outer ones. The lowest of those was then taken, by that method and the potential's vibrations, or by DFT's own where those were in doubt. It's used in every method. The model with no outer waters uses the form from which that cluster was begun, which needn't be its own lowest. Except under its clusters, a species is described below as it is with no outer waters.", "outer_waters": "The learned potential searched about 250 arrangements of the outer waters on that form, and B3LYP-D4 relaxed the whole of the likeliest cluster in which the solute keeps its protons and ligands. Its vibrations are from one-sided differences of DFT's forces, less the potential's estimate of their anharmonic error. A solute X has the chemical potential of X(H₂O)₁₂, less that of (H₂O)₁₂ at a twelfth of the liquid's concentration. One minimum so stands for the liquid's many arrangements. Bound waters may come off as it relaxes, which leaves more than 12 outer ones, and those further ones are subtracted at water's own chemical potential. The solute's conformation isn't searched again among the waters, so it may keep an inner hydrogen bond that they would really open. A free ligand, or an ion with only water's ligands, usually has the mean of two or three independent searches. Any CCSD(T) value with outer waters is ωB97M-V's, plus what CCSD(T) changes in the reaction without them, in which each proton is for this counted as H₃O⁺ less H₂O. There is none if a species has another form among the waters.", "free_energies": "All methods share the terms for nuclear motion: a rigid rotor with B3LYP-D4's unscaled harmonic vibrations, from differences of its forces, with Grimme's free-rotor entropy for modes under about 100 cm⁻¹. Small imaginary wavenumbers, which waters' nearly free turns often give, count as real. The terms include the spin's multiplicity and the symmetry number, which for a complex and its clusters is that of its donors on the nearest ideal polyhedron, halved if it's chiral and its ligand isn't. A linear complex has the whole molecule's, if that is larger. Other forms, conformers and orbital degeneracy aren't counted. Solutes are at 1 mol/L, and water is the pure liquid.", "stand_ins": "So it searched again, with a closed-shell element standing in for the centre, for the outer waters of [TiF₂(H₂O)₄]²⁺, and for the outer waters of [TiF₃(H₂O)₃]⁺. DFT relaxed both results with the real element, and the second was taken if it was clearly lower or a new form.", "energies": "Final energies are single points by PySCF, in the def2-TZVPD basis with density fitting, in SMD's continuum of water at 25 °C, with SMD18's radii for Br and I and at least 2 Å for each metal. Elements past Kr have def2's scalar-relativistic core potentials, and there is no other relativity, no spin–orbit coupling and no counterpoise correction. The second continuum is C-PCM, with 1.2 times the van der Waals radii (1.32 Å for H, and at least 2.4 Å for metals) and no surface tensions. The values in a vacuum are on the same structures. There most ions with two or more negative charges don't bind their last electrons, which only the basis holds in. CCSD(T) is a composite estimate of its basis limit in a vacuum, with ωB97M-V's solvation energy added: Hartree–Fock in quadruple zeta, MP2's correlation extrapolated from triple and quadruple zeta (both by PySCF), and Psi4's DLPNO-CCSD(T) less its local MP2 in triple zeta, with its normal cut-offs, but for a tight one on pairs and looser ones on triples. The bases are jun-cc-pV(n+d)Z for H, B to F and Al to Cl, cc-pwCVnZ for the d block, and aug-cc-pwCVnZ less its highest diffuse shell for the heavier p block, with core potentials from Cu on. The d block's outer cores and the heavier p block's d shells are correlated, and other cores are frozen. On 14 small reactions of ours, the local approximation was 0.014 eV (0.6% of their mean size) from canonical CCSD(T) on average, and at most 0.04 eV (3%), and bound every complex a little too weakly. The local approximation can err more for a metal's oxo ions than for other species. On seven such reactions it was within 0.04 eV of canonical CCSD(T) for four, and off by 1.0, 2.2 and 2.3 powers of ten for the rest, the last being for HMnO₄'s pKa with no outer waters, which it puts at −2.0 against the canonical −4.3 (about 50% off).", "water": "With outer waters, a water molecule's chemical potential is the step from (H₂O)₁₂ to (H₂O)₁₃, by the means of about 16 searches of each. Without them, it's that of one molecule in the continuum, at 55.34 mol/L.", "properties": "Charges, spins and Wiberg's bond orders are of ωB97M-V's orbitals in SMD, in intrinsic atomic orbitals that are built on the free atoms' Hartree–Fock orbitals. The frontier levels are that calculation's too, where the lowest empty one is often a diffuse state, and the dipole is about the centre of mass.", "tests": "Of 464 species that were searched again with twice the starts, 13 came out over 14 kJ/mol lower with outer waters, which is 2.5 powers of ten in a constant, and 13 as much higher. The largest fall was 25 kJ/mol. Of 925 searches of outer waters on ions that had several, 1 ended over 25 kJ/mol above their middle one, or the lower of two. Such a stray is left out, but wouldn't be noticed in a complex with a ligand, which nearly always has only one. In 189 reactions with no outer waters, ωB97M-V/def2-QZVPPD was 2.9 kJ/mol from the main method on average (4.2% of their free energies' mean size). In 189 reactions with no outer waters, ωB97M-V by Psi4 was 0.9 kJ/mol from the main method on average (1.3% of their free energies' mean size).", "runs": "The runs below include those on rival forms, whose warnings needn't apply to the forms that are used."}, "results": [{"model": "with 12 outer waters", "equation": "[TiF₂(H₂O)₄]²⁺ + F⁻ ⇌ [TiF₃(H₂O)₃]⁺ + H₂O", "known_error": "Against 553 binding constants that were measured, or follow from measured constants, ωB97M-V's values with 12 outer waters were 2.5 powers of ten off on average (50% of their mean size), with a mean error of +1.8. The other methods' average misses were: PBE0-D3(BJ) 3.3, r²SCAN-D4 2.9, CCSD(T) 2.5 (on 131). Between like-charged cases that differ only in the ion or the ligand, the 2741 changes were off by 67% of their measured mean size, and 92% of the 1754 of a power of ten or more had the right sign. Within one oxidation state, the 2708 changes were off by 67% of their measured mean size, and 92% of the 1736 of a power of ten or more had the right sign. The check of ωB97M-V, whose marks were 2 powers of ten, 50% and 85%, was missed. For the 270 with a ligand that we class, like this one, as binding by one donor, the mean error was +0.3, with a standard deviation of 1.9. For the 137 with this case's charges, the mean error was +1.3, with a standard deviation of 2.0. For the 44 with this ligand, the mean error was +0.1, with a standard deviation of 1.5. Too few have this ion to give an error for those.", "scatter": "Independent searches of one solute's outer waters scatter by about 6 kJ/mol, which here is a standard deviation of about 1.5 in the value.", "log₁₀ K of binding": {"ωB97M-V": 7.1, "PBE0-D3(BJ)": 6.6, "r²SCAN-D4": 5.9, "CCSD(T)": 8.4}, "agreement": "The 4 methods agree in sign, and span 2.5, or 35% of ωB97M-V's value. They share the structures and the model of the water, whose errors aren't in that spread."}, {"model": "with no outer waters", "equation": "[TiF₂(H₂O)₄]²⁺ + F⁻ ⇌ [TiF₃(H₂O)₃]⁺ + H₂O", "known_error": "Against 553 binding constants that were measured, or follow from measured constants, ωB97M-V's values with no outer waters were 9.3 powers of ten off on average (185% of their mean size), with a mean error of +9.3. The other methods' average misses were: PBE0-D3(BJ) 10.0, r²SCAN-D4 10.1, LC-ωPBE-D3(BJ) 10.4, CCSD(T) 9.1 (on 188). Between like-charged cases that differ only in the ion or the ligand, the 2741 changes were off by 121% of their measured mean size, and 93% of the 1754 of a power of ten or more had the right sign. Within one oxidation state, the 2708 changes were off by 120% of their measured mean size, and 93% of the 1736 of a power of ten or more had the right sign. The check of ωB97M-V, whose marks were 2 powers of ten, 50% and 85%, was missed. For the 270 with a ligand that we class, like this one, as binding by one donor, the mean error was +6.9, with a standard deviation of 5.1. For the 137 with this case's charges, the mean error was +7.7, with a standard deviation of 4.2. For the 44 with this ligand, the mean error was +14.4, with a standard deviation of 3.7. Too few have this ion to give an error for those.", "log₁₀ K of binding": {"ωB97M-V": 31.5, "PBE0-D3(BJ)": 31.6, "r²SCAN-D4": 32.8, "LC-ωPBE-D3(BJ)": 30.8, "CCSD(T)": 32.8}, "agreement": "The 5 methods agree in sign, and span 2.0, or 6% of ωB97M-V's value. They share the structures and the model of the water, whose errors aren't in that spread.", "in_another_continuum": {"ωB97M-V in C-PCM": 37.3}}], "free_energy's_parts_kJ_per_mol": {"ωB97M-V energy in a vacuum": -1155.5, "ωB97M-V SMD solvation": 976.7, "B3LYP-D4 nuclear motion, with spin and symmetry": -0.9, "total with no outer waters": -179.7, "ωB97M-V change to the model with outer waters": 139.3, "total with 12 outer waters": -40.4}, "species": [{"species": "[TiF₂(H₂O)₄]²⁺", "spin": "singlet", "coordination_number": 6, "shape": "octahedral", "opposite_each_other": ["F and H₂O", "F and H₂O", "H₂O and H₂O"], "bonds_to_the_centre": [{"donor": "F", "B3LYP-D4_lengths_Å": [1.761, 1.763], "ωB97M-V_bond_orders": [0.96, 0.94]}, {"donor": "H₂O", "B3LYP-D4_lengths_Å": [2.019, 2.019, 2.057, 2.087], "ωB97M-V_bond_orders": [0.47, 0.47, 0.42, 0.38]}], "ωB97M-V_charges_e": {"Ti": 1.7, "F, on average": -0.4, "H₂O, on average": 0.27}, "most_positive_proton": {"on": "O", "ωB97M-V_charge_e": 0.469, "B3LYP-D4_bond_length_Å": 0.976}, "ωB97M-V_levels_eV": {"highest filled": -13.414, "lowest empty": -1.724}, "ωB97M-V_dipole_D": 14.34, "ωB97M-V_SMD_solvation_energy_kJ_per_mol": -1033.2, "CCSD_T1_diagnostic": 0.023, "B3LYP-D4_zero_point_energy_kJ_per_mol": 273.3, "symmetry_number": 2, "searched": {"relaxations by the learned potential": 264, "constitutions ranked by DFT": 17, "forms that DFT began to relax": 6}, "other_forms": [{"form": "[TiF₂(H₂O)₅]²⁺", "spin": "singlet", "shape": "pentagonal bipyramidal", "donors": {"F": 2, "H₂O": 5}, "free_energy_above_it_with_no_outer_waters_kJ_per_mol": {"ωB97M-V": 24.7, "PBE0-D3(BJ)": 28.0, "r²SCAN-D4": 18.0, "LC-ωPBE-D3(BJ)": 32.6}}], "forms_compared_with_outer_waters": {"about": "Each is from its own search, and as DFT left it. Their free energies are by ωB97M-V and the learned potential's vibrations, and are unsure by about 10 kJ/mol. ", "forms": [{"form": "[TiF₂(H₂O)₄]²⁺", "spin": "singlet", "shape": "octahedral", "donors": {"F": 2, "H₂O": 4}, "free_energy_kJ_per_mol": 0}, {"form": "[TiF₂(H₂O)₅]²⁺", "spin": "singlet", "shape": "pentagonal bipyramidal", "donors": {"F": 2, "H₂O": 5}, "free_energy_kJ_per_mol": 5}]}, "its_clusters_with_outer_waters": [{"hydrogen_bonds_given_to_the_outer_waters": 8, "hydrogen_bonds_taken_from_them": 1, "ωB97M-V_charge_on_them_e": 0.84, "B3LYP-D4_bonds_to_the_centre_Å": {"F": [1.793, 1.794], "H₂O": [1.971, 1.993, 2.006, 2.134]}, "ωB97M-V_chemical_potential_less_that_with_no_outer_waters_kJ_per_mol": -86.4}]}, {"species": "F⁻", "spin": "singlet", "ωB97M-V_most_negative_donor's_charge_e": -1.0, "ωB97M-V_levels_eV": {"highest filled": -10.196, "lowest empty": 3.901}, "ωB97M-V_dipole_D": 0.0, "ωB97M-V_SMD_solvation_energy_kJ_per_mol": -358.7, "CCSD_T1_diagnostic": 0.0207, "B3LYP-D4_zero_point_energy_kJ_per_mol": 0.0, "symmetry_number": 1, "its_clusters_with_outer_waters": [{"hydrogen_bonds_given_to_the_outer_waters": 0, "hydrogen_bonds_taken_from_them": 5, "ωB97M-V_charge_on_them_e": -0.36, "ωB97M-V_chemical_potential_less_that_with_no_outer_waters_kJ_per_mol": -73.5}, {"hydrogen_bonds_given_to_the_outer_waters": 0, "hydrogen_bonds_taken_from_them": 4, "ωB97M-V_charge_on_them_e": -0.35, "ωB97M-V_chemical_potential_less_that_with_no_outer_waters_kJ_per_mol": -68.4}, {"hydrogen_bonds_given_to_the_outer_waters": 0, "hydrogen_bonds_taken_from_them": 4, "ωB97M-V_charge_on_them_e": -0.33, "ωB97M-V_chemical_potential_less_that_with_no_outer_waters_kJ_per_mol": -70.5}]}, {"species": "[TiF₃(H₂O)₃]⁺", "spin": "singlet", "coordination_number": 6, "shape": "distorted octahedral", "opposite_each_other": ["F and H₂O", "F and H₂O", "F and H₂O"], "bonds_to_the_centre": [{"donor": "F", "B3LYP-D4_lengths_Å": [1.779, 1.78, 1.78], "ωB97M-V_bond_orders": [0.88, 0.88, 0.88]}, {"donor": "H₂O", "B3LYP-D4_lengths_Å": [2.107, 2.109, 2.116], "ωB97M-V_bond_orders": [0.36, 0.35, 0.34]}], "ωB97M-V_charges_e": {"Ti": 1.69, "F, on average": -0.45, "H₂O, on average": 0.22}, "most_positive_proton": {"on": "O", "ωB97M-V_charge_e": 0.454, "B3LYP-D4_bond_length_Å": 0.973}, "ωB97M-V_levels_eV": {"highest filled": -12.974, "lowest empty": -0.813}, "ωB97M-V_dipole_D": 14.84, "ωB97M-V_SMD_solvation_energy_kJ_per_mol": -384.4, "CCSD_T1_diagnostic": 0.0224, "B3LYP-D4_zero_point_energy_kJ_per_mol": 212.3, "symmetry_number": 3, "searched": {"relaxations by the learned potential": 352, "constitutions ranked by DFT": 13, "forms that DFT began to relax": 6}, "B3LYP-D4_harmonic_wavenumbers_cm⁻¹": "92 115 132 160 182 190 198 209 220 226 228 236 252 313 324 365 380 430 627 634 646 674 677 683 1571 1577 1579 3720 3723 3728 3797 3799 3807", "B3LYP-D4_atoms_Å": "Ti 0.000 0.000 0.000; F 0.161 1.643 -0.663; F 1.616 -0.623 -0.409; F 0.261 0.359 1.723; O -2.059 0.447 0.090; O -0.713 -1.852 0.733; O -0.567 -0.848 -1.844; H -2.471 1.064 -0.540; H -2.704 -0.259 0.268; H -0.440 -2.178 1.608; H -0.819 -2.623 0.150; H -0.057 -1.582 -2.229; H -1.503 -0.999 -2.062", "its_clusters_with_outer_waters": [{"hydrogen_bonds_given_to_the_outer_waters": 6, "hydrogen_bonds_taken_from_them": 1, "ωB97M-V_charge_on_them_e": 0.53, "B3LYP-D4_bonds_to_the_centre_Å": {"F": [1.799, 1.801, 1.804], "H₂O": [2.047, 2.072, 2.112]}, "ωB97M-V_chemical_potential_less_that_with_no_outer_waters_kJ_per_mol": -26.9}], "the_first_cluster's_B3LYP-D4_atoms_Å": "Ti 0.000 0.000 0.000; F -0.431 1.702 -0.401; F 1.201 -0.370 -1.288; F 1.204 0.425 1.275; O -1.588 0.011 1.292; O 0.072 -1.980 0.606; O -1.407 -0.645 -1.437; H -2.297 0.729 1.208; H -2.040 -0.851 1.480; H -0.762 -2.330 1.002; H 0.329 -2.670 -0.105; H -1.102 -1.334 -2.099; H -2.330 -0.912 -1.165; O -5.623 -0.661 3.026; H -5.145 -1.503 3.182; H -5.051 0.038 3.421; O -5.493 0.153 0.479; H -5.629 -0.197 1.406; H -6.366 0.410 0.146; O -3.468 1.800 1.166; H -3.318 2.584 0.616; H -4.261 1.334 0.795; O -1.662 -5.007 0.079; H -2.000 -4.213 0.548; H -2.399 -5.300 -0.478; O 0.506 -3.814 -1.150; H -0.262 -4.352 -0.840; H 0.200 -3.385 -1.982; O -2.492 -2.551 1.348; H -3.069 -2.784 2.114; H -3.090 -2.322 0.594; O -4.183 -3.064 3.448; H -3.769 -3.106 4.325; H -4.705 -3.880 3.378; O -3.830 -1.538 -0.775; H -4.269 -2.062 -1.461; H -4.516 -0.923 -0.401; O -1.383 1.310 -3.538; H -1.514 0.729 -2.760; H -2.242 1.323 -3.987; O -3.951 1.391 3.880; H -3.754 1.720 2.976; H -4.407 2.122 4.324; O -0.550 -2.369 -3.268; H -0.134 -1.720 -3.900; H -1.262 -2.801 -3.764; O 0.457 -0.356 -4.752; H 0.326 -0.400 -5.711; H -0.197 0.311 -4.428"}], "run_times": ["a search by a learned potential (OrbMol-v2, with a cheap continuum), with single points by B3LYP-D4 in C-PCM water in PySCF, 3 runs (3 to 21 atoms): 18 to 274 s each on 8 vCPUs (AMD EPYC).", "relaxation of the likeliest forms by B3LYP-D4 in C-PCM water, in PySCF, 2 runs (16 to 21 atoms): 223 to 372 s each on 8 vCPUs (Intel Xeon).", "a search by a learned potential (OrbMol-v2, with a cheap continuum), with single points and forces by B3LYP-D4 in C-PCM water in PySCF, 2 runs (16 to 21 atoms): 202 to 238 s each on 8 vCPUs (AMD EPYC).", "relaxation of the likeliest forms by B3LYP-D4 in C-PCM water, in PySCF (3 atoms): 17 s on 4 vCPUs (AMD EPYC).", "vibrations by B3LYP-D4 in C-PCM water, in PySCF (3 atoms): 5 s on 4 vCPUs (AMD EPYC).", "def2-TZVPD single points in PySCF, in four functionals in SMD water, and in ωB97M-V also in C-PCM and a vacuum, 10 runs (1 to 21 atoms): 8 to 558 s each on 4 vCPUs (AMD EPYC).", "vibrations by B3LYP-D4 in C-PCM water, in PySCF, 3 runs (13 to 18 atoms): 187 to 241 s each on 16 vCPUs (AMD EPYC).", "a search for forms with more bound waters by a learned potential (OrbMol-v2, with a cheap continuum), with single points by B3LYP-D4 in C-PCM water in PySCF, 2 runs (16 to 18 atoms): 46 to 51 s each on 8 vCPUs (AMD EPYC).", "a search of outer waters by a learned potential (OrbMol-v2, with a cheap continuum), 6 runs (37 to 54 atoms): 409 to 1,086 s each on 32 vCPUs (AMD EPYC, Intel Xeon).", "relaxation with outer waters by B3LYP-D4 in C-PCM water, in PySCF, 9 runs (37 to 54 atoms): 219 to 1,693 s each on 16 vCPUs (AMD EPYC, Intel Xeon).", "a search of outer waters by a learned potential (OrbMol-v2, with a cheap continuum), with a closed-shell stand-in for the centre, 3 runs (49 to 54 atoms): 1,109 to 2,035 s each on 32 vCPUs (AMD EPYC).", "def2-TZVPD single points in PySCF, in three functionals in SMD water, 3 runs (49 to 54 atoms): 1,055 to 1,298 s each on 16 vCPUs (AMD EPYC, Intel Xeon).", "vibrations with outer waters by B3LYP-D4 in C-PCM water, in PySCF, 7 runs (37 to 51 atoms): 590 to 2,832 s each on 32 vCPUs (AMD EPYC, Intel Xeon).", "single point by B3LYP-D4 in C-PCM water, in PySCF (1 atoms): 10 s on 4 vCPUs (AMD EPYC).", "def2-TZVPD single points in PySCF, in three functionals in SMD water, 3 runs (37 atoms): 510 to 528 s each on 8 vCPUs (AMD EPYC)."]}